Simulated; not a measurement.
{"series": "Core levels after adsorption of CoCp(CO)2 on bare oxides", "what_changes": "the oxide", "about": "These values are gathered from the members' own records, and the series may have further members that aren't given here. A pair of members is compared in the methods that have both. The methods disagree on it if two put it in opposite orders, each by more than any stated margin, and it's otherwise too close to tell if one is within that margin. Signs are counted likewise. A percentage is null where the mean size is within the margin. Agreement between methods doesn't show that they're right.", "quantities": [{"quantity": "Co 2p3/2 binding energy from the clean face's vacuum level, in eV", "methods_and_checks": ["Plane-wave PAW DFT in VASP 6.6.1, as the difference of total energies with and without a core hole, corrected on a surface for the hole's periodic images. Each functional takes the same structure, which r²SCAN+rVV10 in our DFT code relaxed, mostly from a learned potential's proposal. Each element's binding energies are tied to one measured line, so the functionals' agreement on their size shows little, and it's their changes between members that test them. The runs have a frozen core, and on our test molecules r²SCAN's 2p shifts of Al, Si, P and S were on average 6 to 7% larger than all-electron PySCF's, by up to 0.6 eV, and some metals' were off by as large a share or more. A small shift whose initial- and final-state parts nearly cancel can be off by a larger one. A member with unlike atoms of an element gives the sort that its note names. Unless the quantity names an element, that atom can be of another element from one member to the next, as the one that binds comes first. Outside metals each face has its own zero, its vacuum level, so a change of binding energy between faces includes that of their potentials, and spectra wouldn't show it as it stands. Members can differ in their site and coverage, and their own records have the known errors."], "members": [{"member": "bare MgO(100)", "note": "2p3/2 of Co in CoCp(CO)2, bonded to 7 C; its own record has a doubt; its sort is unchecked against measurements. Its energy was slow to settle, probably as electrons drifted into a level that the hole pulls down, so every functional's value may include some or all of that transfer.", "HSE06": 786.19, "PBEsol": 786.04}, {"member": "bare α-Al₂O₃(0001)", "note": "2p3/2 of Co in CoCp(CO)2, bonded to 7 C; its own record has a doubt; its sort is unchecked against measurements. Its energy was slow to settle, probably as electrons drifted into a level that the hole pulls down, so every functional's value may include some or all of that transfer.", "HSE06": 787.12, "PBEsol": 786.95}, {"member": "bare anatase TiO₂(101)", "note": "2p3/2 of Co in CoCp(CO)2, bonded to 7 C; its sort is unchecked against measurements", "r²SCAN": 786.32, "HSE06": 786.34, "PBEsol": 786.2}, {"member": "bare monoclinic ZrO₂(-111)", "note": "2p3/2 of Co in CoCp(CO)2, bonded to 7 C, and to Zr of the surface; its sort is unchecked against measurements", "r²SCAN": 785.13, "HSE06": 785.17, "PBEsol": 785.05}, {"member": "bare monoclinic HfO₂(-111)", "note": "2p3/2 of Co in CoCp(CO)2, bonded to 7 C, and to Hf of the surface; its sort is unchecked against measurements", "r²SCAN": 785.33, "HSE06": 785.37, "PBEsol": 785.24}]}, {"quantity": "shift from free CoCp(CO)2's Co bonded to 7 C, in eV", "methods_and_checks": ["Plane-wave PAW DFT in VASP 6.6.1, as the difference of total energies with and without a core hole, corrected on a surface for the hole's periodic images. Each functional takes the same structure, which r²SCAN+rVV10 in our DFT code relaxed, mostly from a learned potential's proposal. Each element's binding energies are tied to one measured line, so the functionals' agreement on their size shows little, and it's their changes between members that test them. The runs have a frozen core, and on our test molecules r²SCAN's 2p shifts of Al, Si, P and S were on average 6 to 7% larger than all-electron PySCF's, by up to 0.6 eV, and some metals' were off by as large a share or more. A small shift whose initial- and final-state parts nearly cancel can be off by a larger one. A member with unlike atoms of an element gives the sort that its note names. Unless the quantity names an element, that atom can be of another element from one member to the next, as the one that binds comes first. Outside metals each face has its own zero, its vacuum level, so a change of binding energy between faces includes that of their potentials, and spectra wouldn't show it as it stands. Members can differ in their site and coverage, and their own records have the known errors."], "members": [{"member": "bare MgO(100)", "note": "2p3/2 of Co in CoCp(CO)2, bonded to 7 C; counted from free CoCp(CO)2's Co bonded to 7 C; its own record has a doubt; its sort is unchecked against measurements. Its energy was slow to settle, probably as electrons drifted into a level that the hole pulls down, so every functional's value may include some or all of that transfer.", "HSE06": -0.28, "PBEsol": -0.39}, {"member": "bare α-Al₂O₃(0001)", "note": "2p3/2 of Co in CoCp(CO)2, bonded to 7 C; counted from free CoCp(CO)2's Co bonded to 7 C; its own record has a doubt; its sort is unchecked against measurements. Its energy was slow to settle, probably as electrons drifted into a level that the hole pulls down, so every functional's value may include some or all of that transfer.", "HSE06": 0.64, "PBEsol": 0.52}, {"member": "bare anatase TiO₂(101)", "note": "2p3/2 of Co in CoCp(CO)2, bonded to 7 C; counted from free CoCp(CO)2's Co bonded to 7 C; its sort is unchecked against measurements", "r²SCAN": -0.15, "HSE06": -0.14}, {"member": "bare monoclinic ZrO₂(-111)", "note": "2p3/2 of Co in CoCp(CO)2, bonded to 7 C, and to Zr of the surface; counted from free CoCp(CO)2's Co bonded to 7 C; its sort is unchecked against measurements", "r²SCAN": -1.34, "HSE06": -1.3, "PBEsol": -1.38}, {"member": "bare monoclinic HfO₂(-111)", "note": "2p3/2 of Co in CoCp(CO)2, bonded to 7 C, and to Hf of the surface; counted from free CoCp(CO)2's Co bonded to 7 C; its sort is unchecked against measurements", "r²SCAN": -1.14, "HSE06": -1.11, "PBEsol": -1.19}]}, {"quantity": "O 1s binding energy from the clean face's vacuum level, in eV", "methods_and_checks": ["Plane-wave PAW DFT in VASP 6.6.1, as the difference of total energies with and without a core hole, corrected on a surface for the hole's periodic images. Each functional takes the same structure, which r²SCAN+rVV10 in our DFT code relaxed, mostly from a learned potential's proposal. Each element's binding energies are tied to one measured line, so the functionals' agreement on their size shows little, and it's their changes between members that test them. The runs have a frozen core, and on our test molecules r²SCAN's 2p shifts of Al, Si, P and S were on average 6 to 7% larger than all-electron PySCF's, by up to 0.6 eV, and some metals' were off by as large a share or more. A small shift whose initial- and final-state parts nearly cancel can be off by a larger one. A member with unlike atoms of an element gives the sort that its note names. Unless the quantity names an element, that atom can be of another element from one member to the next, as the one that binds comes first. Outside metals each face has its own zero, its vacuum level, so a change of binding energy between faces includes that of their potentials, and spectra wouldn't show it as it stands. Members can differ in their site and coverage, and their own records have the known errors."], "members": [{"member": "bare MgO(100)", "note": "1s of O in CoCp(CO)2, bonded to C, and to Mg of the surface; its own record has a doubt; its sort is unchecked against measurements. Its energy was slow to settle, probably as electrons drifted into a level that the hole pulls down, so every functional's value may include some or all of that transfer.", "HSE06": 538.76, "PBEsol": 538.68}, {"member": "bare α-Al₂O₃(0001)", "note": "1s of O in CoCp(CO)2, bonded to C, and to Al of the surface; its own record has a doubt; its sort is unchecked against measurements. Its energy was slow to settle, probably as electrons drifted into a level that the hole pulls down, so every functional's value may include some or all of that transfer.", "HSE06": 539.86, "PBEsol": 539.84}, {"member": "bare anatase TiO₂(101)", "note": "1s of O in CoCp(CO)2, bonded to C, and to Ti of the surface; its sort is unchecked against measurements", "r²SCAN": 538.91, "HSE06": 538.97, "PBEsol": 538.89}, {"member": "bare monoclinic ZrO₂(-111)", "note": "1s of O in CoCp(CO)2, bonded to C, and to Zr of the surface; the mean of 1 at 536.02 and 1 at 538.02 in r²SCAN; its sort is unchecked against measurements", "r²SCAN": 537.02, "HSE06": 537.02, "PBEsol": 537.1}, {"member": "bare monoclinic HfO₂(-111)", "note": "1s of O in CoCp(CO)2, bonded to C, and to Hf of the surface; the mean of 1 at 536.25 and 1 at 538.19 in r²SCAN; its sort is unchecked against measurements", "r²SCAN": 537.22, "HSE06": 537.22, "PBEsol": 537.29}]}, {"quantity": "shift from free CoCp(CO)2's O bonded to C, in eV", "methods_and_checks": ["Plane-wave PAW DFT in VASP 6.6.1, as the difference of total energies with and without a core hole, corrected on a surface for the hole's periodic images. Each functional takes the same structure, which r²SCAN+rVV10 in our DFT code relaxed, mostly from a learned potential's proposal. Each element's binding energies are tied to one measured line, so the functionals' agreement on their size shows little, and it's their changes between members that test them. The runs have a frozen core, and on our test molecules r²SCAN's 2p shifts of Al, Si, P and S were on average 6 to 7% larger than all-electron PySCF's, by up to 0.6 eV, and some metals' were off by as large a share or more. A small shift whose initial- and final-state parts nearly cancel can be off by a larger one. A member with unlike atoms of an element gives the sort that its note names. Unless the quantity names an element, that atom can be of another element from one member to the next, as the one that binds comes first. Outside metals each face has its own zero, its vacuum level, so a change of binding energy between faces includes that of their potentials, and spectra wouldn't show it as it stands. Members can differ in their site and coverage, and their own records have the known errors."], "members": [{"member": "bare MgO(100)", "note": "1s of O in CoCp(CO)2, bonded to C, and to Mg of the surface; counted from free CoCp(CO)2's O bonded to C; its own record has a doubt; its sort is unchecked against measurements. Its energy was slow to settle, probably as electrons drifted into a level that the hole pulls down, so every functional's value may include some or all of that transfer.", "HSE06": -0.35, "PBEsol": -0.4}, {"member": "bare α-Al₂O₃(0001)", "note": "1s of O in CoCp(CO)2, bonded to C, and to Al of the surface; counted from free CoCp(CO)2's O bonded to C; its own record has a doubt; its sort is unchecked against measurements. Its energy was slow to settle, probably as electrons drifted into a level that the hole pulls down, so every functional's value may include some or all of that transfer.", "HSE06": 0.75, "PBEsol": 0.75}, {"member": "bare anatase TiO₂(101)", "note": "1s of O in CoCp(CO)2, bonded to C, and to Ti of the surface; counted from free CoCp(CO)2's O bonded to C; its sort is unchecked against measurements", "r²SCAN": -0.12, "HSE06": -0.14, "PBEsol": -0.2}, {"member": "bare monoclinic ZrO₂(-111)", "note": "1s of O in CoCp(CO)2, bonded to C, and to Zr of the surface; the mean of 1 at -3.01 and 1 at -1.00 in r²SCAN; counted from free CoCp(CO)2's O bonded to C; its sort is unchecked against measurements", "r²SCAN": -2.0, "HSE06": -2.08, "PBEsol": -1.99}, {"member": "bare monoclinic HfO₂(-111)", "note": "1s of O in CoCp(CO)2, bonded to C, and to Hf of the surface; the mean of 1 at -2.77 and 1 at -0.84 in r²SCAN; counted from free CoCp(CO)2's O bonded to C; its sort is unchecked against measurements", "r²SCAN": -1.8, "HSE06": -1.89, "PBEsol": -1.79}]}, {"quantity": "C 1s binding energy from the clean face's vacuum level, in eV", "methods_and_checks": ["Plane-wave PAW DFT in VASP 6.6.1, as the difference of total energies with and without a core hole, corrected on a surface for the hole's periodic images. Each functional takes the same structure, which r²SCAN+rVV10 in our DFT code relaxed, mostly from a learned potential's proposal. Each element's binding energies are tied to one measured line, so the functionals' agreement on their size shows little, and it's their changes between members that test them. The runs have a frozen core, and on our test molecules r²SCAN's 2p shifts of Al, Si, P and S were on average 6 to 7% larger than all-electron PySCF's, by up to 0.6 eV, and some metals' were off by as large a share or more. A small shift whose initial- and final-state parts nearly cancel can be off by a larger one. A member with unlike atoms of an element gives the sort that its note names. Unless the quantity names an element, that atom can be of another element from one member to the next, as the one that binds comes first. Outside metals each face has its own zero, its vacuum level, so a change of binding energy between faces includes that of their potentials, and spectra wouldn't show it as it stands. Members can differ in their site and coverage, and their own records have the known errors."], "members": [{"member": "bare MgO(100)", "note": "1s of C in CoCp(CO)2, bonded to O and Co; its own record has a doubt; its sort is unchecked against measurements. Its energy was slow to settle, probably as electrons drifted into a level that the hole pulls down, so every functional's value may include some or all of that transfer. Its values, but for PBEsol's, are from a second start, which stops sooner, with less transfer of electrons, and where a transfer is real the first may be the better.", "HSE06": 292.89, "PBEsol": 292.47}, {"member": "bare α-Al₂O₃(0001)", "note": "1s of C in CoCp(CO)2, bonded to O and Co; its own record has a doubt; its sort is unchecked against measurements. Its energy was slow to settle, probably as electrons drifted into a level that the hole pulls down, so every functional's value may include some or all of that transfer. Its values, but for PBEsol's, are from a second start, which stops sooner, with less transfer of electrons, and where a transfer is real the first may be the better.", "HSE06": 293.65, "PBEsol": 293.27}, {"member": "bare anatase TiO₂(101)", "note": "1s of C in CoCp(CO)2, bonded to O and Co; its sort is unchecked against measurements", "r²SCAN": 292.71, "HSE06": 293.13, "PBEsol": 292.68}, {"member": "bare monoclinic ZrO₂(-111)", "note": "1s of C in CoCp(CO)2, bonded to O and Co, and to O of the surface; its sort is unchecked against measurements", "r²SCAN": 291.92, "HSE06": 292.23, "PBEsol": 291.98}, {"member": "bare monoclinic HfO₂(-111)", "note": "1s of C in CoCp(CO)2, bonded to O and Co, and to O of the surface; its own record has a doubt; its sort is unchecked against measurements. Its energy was slow to settle, probably as electrons drifted into a level that the hole pulls down, so every functional's value may include some or all of that transfer.", "HSE06": 292.42, "PBEsol": 292.17}]}, {"quantity": "shift from free CoCp(CO)2's C bonded to O and Co, in eV", "methods_and_checks": ["Plane-wave PAW DFT in VASP 6.6.1, as the difference of total energies with and without a core hole, corrected on a surface for the hole's periodic images. Each functional takes the same structure, which r²SCAN+rVV10 in our DFT code relaxed, mostly from a learned potential's proposal. Each element's binding energies are tied to one measured line, so the functionals' agreement on their size shows little, and it's their changes between members that test them. The runs have a frozen core, and on our test molecules r²SCAN's 2p shifts of Al, Si, P and S were on average 6 to 7% larger than all-electron PySCF's, by up to 0.6 eV, and some metals' were off by as large a share or more. A small shift whose initial- and final-state parts nearly cancel can be off by a larger one. A member with unlike atoms of an element gives the sort that its note names. Unless the quantity names an element, that atom can be of another element from one member to the next, as the one that binds comes first. Outside metals each face has its own zero, its vacuum level, so a change of binding energy between faces includes that of their potentials, and spectra wouldn't show it as it stands. Members can differ in their site and coverage, and their own records have the known errors."], "members": [{"member": "bare MgO(100)", "note": "1s of C in CoCp(CO)2, bonded to O and Co; counted from free CoCp(CO)2's C bonded to O and Co; its own record has a doubt; its sort is unchecked against measurements. Its energy was slow to settle, probably as electrons drifted into a level that the hole pulls down, so every functional's value may include some or all of that transfer. Its values, but for PBEsol's, are from a second start, which stops sooner, with less transfer of electrons, and where a transfer is real the first may be the better.", "PBEsol": -0.4}, {"member": "bare α-Al₂O₃(0001)", "note": "1s of C in CoCp(CO)2, bonded to O and Co; counted from free CoCp(CO)2's C bonded to O and Co; its own record has a doubt; its sort is unchecked against measurements. Its energy was slow to settle, probably as electrons drifted into a level that the hole pulls down, so every functional's value may include some or all of that transfer. Its values, but for PBEsol's, are from a second start, which stops sooner, with less transfer of electrons, and where a transfer is real the first may be the better.", "HSE06": 0.43, "PBEsol": 0.41}, {"member": "bare anatase TiO₂(101)", "note": "1s of C in CoCp(CO)2, bonded to O and Co; counted from free CoCp(CO)2's C bonded to O and Co; its sort is unchecked against measurements", "r²SCAN": -0.12, "HSE06": -0.1, "PBEsol": -0.19}, {"member": "bare monoclinic ZrO₂(-111)", "note": "1s of C in CoCp(CO)2, bonded to O and Co, and to O of the surface; counted from free CoCp(CO)2's C bonded to O and Co; its sort is unchecked against measurements", "r²SCAN": -0.91, "HSE06": -1.0, "PBEsol": -0.89}, {"member": "bare monoclinic HfO₂(-111)", "note": "1s of C in CoCp(CO)2, bonded to O and Co, and to O of the surface; counted from free CoCp(CO)2's C bonded to O and Co; its own record has a doubt; its sort is unchecked against measurements. Its energy was slow to settle, probably as electrons drifted into a level that the hole pulls down, so every functional's value may include some or all of that transfer.", "HSE06": -0.8, "PBEsol": -0.69}]}, {"quantity": "shift from free CoCp(CO)2's C bonded to H, 2 C and Co, in eV", "methods_and_checks": ["Plane-wave PAW DFT in VASP 6.6.1, as the difference of total energies with and without a core hole, corrected on a surface for the hole's periodic images. Each functional takes the same structure, which r²SCAN+rVV10 in our DFT code relaxed, mostly from a learned potential's proposal. Each element's binding energies are tied to one measured line, so the functionals' agreement on their size shows little, and it's their changes between members that test them. The runs have a frozen core, and on our test molecules r²SCAN's 2p shifts of Al, Si, P and S were on average 6 to 7% larger than all-electron PySCF's, by up to 0.6 eV, and some metals' were off by as large a share or more. A small shift whose initial- and final-state parts nearly cancel can be off by a larger one. A member with unlike atoms of an element gives the sort that its note names. Unless the quantity names an element, that atom can be of another element from one member to the next, as the one that binds comes first. Outside metals each face has its own zero, its vacuum level, so a change of binding energy between faces includes that of their potentials, and spectra wouldn't show it as it stands. Members can differ in their site and coverage, and their own records have the known errors."], "members": [{"member": "bare MgO(100)", "note": "1s of C in CoCp(CO)2, bonded to H, 2 C and Co; counted from free CoCp(CO)2's C bonded to H, 2 C and Co (the one at 290.84 eV in r²SCAN, 1.40, 1.44 and 2.09 Å from its heavy neighbours); its own record has a doubt; its sort is unchecked against measurements. Its energy was slow to settle, probably as electrons drifted into a level that the hole pulls down, so every functional's value may include some or all of that transfer. Of its like atoms that share a line, only the one with the hole gives the shift. They differ in the gas, so a step to another member can include a change of atom.", "PBEsol": -0.37}, {"member": "bare α-Al₂O₃(0001)", "note": "1s of C in CoCp(CO)2, bonded to H, 2 C and Co; counted from free CoCp(CO)2's C bonded to H, 2 C and Co; its sort is unchecked against measurements", "r²SCAN": 0.0, "HSE06": 0.01, "PBEsol": -0.05}, {"member": "bare anatase TiO₂(101)", "note": "1s of C in CoCp(CO)2, bonded to H, 2 C and Co; counted from free CoCp(CO)2's C bonded to H, 2 C and Co; its sort is unchecked against measurements", "r²SCAN": -0.42, "HSE06": -0.4, "PBEsol": -0.48}, {"member": "bare monoclinic ZrO₂(-111)", "note": "1s of C in CoCp(CO)2, bonded to H, 2 C and Co; counted from free CoCp(CO)2's C bonded to H, 2 C and Co; its sort is unchecked against measurements", "r²SCAN": -1.32, "HSE06": -1.29, "PBEsol": -1.33}, {"member": "bare monoclinic HfO₂(-111)", "note": "1s of C in CoCp(CO)2, bonded to H, 2 C and Co; counted from free CoCp(CO)2's C bonded to H, 2 C and Co; its sort is unchecked against measurements", "r²SCAN": -1.16, "HSE06": -1.14, "PBEsol": -1.18}]}, {"quantity": "shift from the substrate's own line, of a surface atom that the species has changed, in eV", "methods_and_checks": ["Plane-wave PAW DFT in VASP 6.6.1, as the difference of total energies with and without a core hole, corrected on a surface for the hole's periodic images. Each functional takes the same structure, which r²SCAN+rVV10 in our DFT code relaxed, mostly from a learned potential's proposal. Each element's binding energies are tied to one measured line, so the functionals' agreement on their size shows little, and it's their changes between members that test them. The runs have a frozen core, and on our test molecules r²SCAN's 2p shifts of Al, Si, P and S were on average 6 to 7% larger than all-electron PySCF's, by up to 0.6 eV, and some metals' were off by as large a share or more. A small shift whose initial- and final-state parts nearly cancel can be off by a larger one. A member with unlike atoms of an element gives the sort that its note names. Unless the quantity names an element, that atom can be of another element from one member to the next, as the one that binds comes first. Outside metals each face has its own zero, its vacuum level, so a change of binding energy between faces includes that of their potentials, and spectra wouldn't show it as it stands. Members can differ in their site and coverage, and their own records have the known errors."], "members": [{"member": "bare MgO(100)", "note": "2p3/2 of surface Mg bonded to 5 O, and to O of the species; its sort is unchecked against measurements", "r²SCAN": 0.62, "HSE06": 0.69, "PBEsol": 0.63}, {"member": "bare α-Al₂O₃(0001)", "note": "2p3/2 of surface Al bonded to 3 O, and to O of the species; its sort is unchecked against measurements", "r²SCAN": 0.05, "HSE06": 0.13, "PBEsol": 0.16}, {"member": "bare anatase TiO₂(101)", "note": "2p3/2 of surface Ti bonded to 5 O, and to O of the species; its own record has a doubt; its sort is unchecked against measurements. Its energy was slow to settle, probably as electrons drifted into a level that the hole pulls down, so every functional's value may include some or all of that transfer.", "HSE06": -0.27, "PBEsol": -0.06}, {"member": "bare monoclinic ZrO₂(-111)", "note": "3d5/2 of surface Zr bonded to 6 O, and to O of the species; its own record has a doubt; its sort is unchecked against measurements. Its energy was slow to settle, probably as electrons drifted into a level that the hole pulls down, so every functional's value may include some or all of that transfer.", "HSE06": 0.01}, {"member": "bare monoclinic HfO₂(-111)", "note": "4f7/2 of surface Hf bonded to 6 O, and to O of the species; its own record has a doubt; its sort is unchecked against measurements. Its energy was slow to settle, probably as electrons drifted into a level that the hole pulls down, so every functional's value may include some or all of that transfer.", "HSE06": 0.07}]}]}